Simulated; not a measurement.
{"material": "perovskite SrHfO₃ with 1 Al for Hf and 1 F for O in 8 formula units, in the lowest arrangement found, stress-free", "wanted": "its permittivity, soft modes and gap, as a capacitor's dielectric", "series": ["perovskite SrMO₃ with 1 Al for M and 1 F for O in 8 formula units, in the lowest arrangement found, stress-free: M changes", "perovskite SrHfO₃ with 1 Al for Hf in 8 formula units, made neutral, in the lowest arrangement found, stress-free: what makes it neutral changes", "perovskite SrHfO₃ with 1 M for Hf and 1 F for O in 8 formula units, in the lowest arrangement found, stress-free: M changes", "perovskite AHfO₃ with 1 Al for Hf and 1 F for O in 8 formula units, in the lowest arrangement found, stress-free: A changes"], "method": "Plane-wave PAW DFT in VASP 6.6.1 (a patched build, r10), at 0 K and without spin, in a neutral periodic cell, Sr₈Hf₇AlO₂₃F. It has a cutoff of 600 eV, mostly the GW potentials, a correction for Pulay stress, and 8 k-points, moved a quarter of a step off Γ. The learned potential PET-MAD relaxed all 3 distinct arrangements of the added and missing atoms. It then searched for distortions from 40 shaken starts, and PBEsol relaxed its lowest 3 minima and went on from the lowest. Each functional relaxed the atoms and the lattice itself, and went on downhill wherever a vibration at Γ was unstable, alone or with a strain, whose stiffness was taken from the learned potential. So only distortions with this cell's period were tried. Force constants are by central differences: along all 117 directions in PBEsol, and along the soft and polar ones (22 in r²SCAN+rVV10 and 24 in the LDA) in the others, with PBEsol's between the rest. Optical permittivities and Born charges are by perturbation theory, which VASP doesn't have for meta-GGAs. So each permittivity that is labelled r²SCAN+rVV10 has that functional's structure and forces, but PBEsol's optical part and Born charges on that structure. For fields of 1 MV/cm, the atoms are relaxed at fixed strain under the field's forces on their zero-field Born charges, with the symmetry that the field leaves. Gaps are on a finer mesh through Γ. A hybrid's is for the r²SCAN+rVV10 structure, as PBEsol's gap there plus the hybrid's change from it on a coarse mesh. The dielectric-dependent hybrid is PBE0 with its share of exact exchange set to 1 over PBEsol's mean optical permittivity there.", "definitions": "Permittivities are relative and at fixed strain, for one domain with classical ions at 0 K, and have no part from moving walls, hopping defects or carriers. a, b and c are the conventional axes of the ideal perovskite structure, as this cell deforms them. Where it shears them, values along a, b and c are along the three perpendicular directions that lie nearest to them. A mean is a third of the trace. A numerical range is for every force constant being 0.1 eV/Å² stiffer or softer, and a permittivity is given as over a value where a direction that carries a dipole is too flat to resolve. The permittivity between two fields is the change in electric displacement over the change in field, each applied to the relaxed cell. An axis's soft mode is the lowest transverse vibration that gives at least a tenth of the ions' permittivity along it, or else the one that gives most. Where several give about a tenth, a slight change in the forces can change which that is. A negative frequency is an imaginary one. A polar distortion is one that allows a polarisation which the ions on their ideal sites wouldn't, and may be only a dopant's off-centring. Shifts are from the nearest ideal sites, less the anions' mean shift. Their polarisation has no part from the electrons, and includes that of the atoms that move around a dopant or vacancy, which isn't ferroelectricity. Space groups hold within 0.012 Å, and coordinations are Hoppe's effective ones. A cell's framework is the bonds of the cations on Hf's sites, up to 1.3 times each one's mean length. The cell counts as its phase while it keeps most of the ideal framework's bonds, gains few others, and keeps roughly its shape, so it may be tilted, distorted, or rebuilt around a dopant.", "known_errors": ["Against measurements, where the first method is judged by marks that were set beforehand. In these checks alone, a cell with any polar distortion counts as having a 1/ε of 0, since none of the measured crystals is ferroelectric.", "1/ε of zirconates, hafnates, scandates and like perovskites at room temperature, in r²SCAN+rVV10, PBEsol and the LDA: 22 values are off by a mean 10%, 13% and 11%, or with signs −2.5%, −8% and −2.3% (mark 20%). That passes.", "1/ε between undoped oxides or their axes, in r²SCAN+rVV10, PBEsol and the LDA: 20 changes are off by 23%, 24% and 26% of their mean size (mark 50%); the sign is right in 20, 20 and 20 of 20 (mark 80%). That passes. Scored again afterwards, with each polar cell's own permittivity: 20 changes are off by 24%, 26% and 26% of their mean size; the sign is right in 20, 19 and 20 of 20.", "1/ε with doping or alloying, in rutile, perovskites and MgO, where Al in rutile has only a sign, in r²SCAN+rVV10, PBEsol and the LDA: 7 changes are off by 132%, 122% and 136% of their mean size (mark 50%); the sign is right in 8, 5 and 7 of 10 (mark 80%). That misses. Scored again afterwards, with each polar cell's own permittivity: 7 changes are off by 62%, 72% and 63% of their mean size; the sign is right in 8, 6 and 7 of 10.", "The permittivity in a field has no check against measurements for such oxides.", "Undoped oxides' soft modes at room temperature, in r²SCAN+rVV10, PBEsol and the LDA: 11 values are off by a mean 17%, 27% and 15%, or with signs −14%, −27% and −9% (mark 15%). That misses.", "Undoped oxides' lattice constants at room temperature, in r²SCAN+rVV10, PBEsol and the LDA: 12 values are off by a mean 0.2%, 0.3% and 1.2%, or with signs −0.2%, −0.3% and −1.2% (mark 0.5%). That passes.", "Undoped oxides' optical permittivity, which for the first method is PBEsol's on its structure, in r²SCAN+rVV10, PBEsol and the LDA: 7 values are off by a mean 15%, 16% and 15%, or with signs 15%, 16% and 15% (mark 10%). That misses.", "Undoped oxides' gaps, mostly optical ones, in HSE06, the dielectric-dependent hybrid, r²SCAN+rVV10, PBEsol and the LDA: 18 values are off by a mean 8%, 6%, 29%, 42% and 40%, or with signs −2.6%, 3.0%, −29%, −42% and −40% (mark 10%); 11 changes are off by 38%, 20%, 38%, 48% and 43% of their mean size (mark 50%); the sign is right in 10, 11, 10, 9 and 10 of 11 (mark 80%). That passes.", "A ferroelectric cell's permittivity is that of one frozen domain. So a dopant or strain that makes it more polar can lower it here, and yet raise it at room temperature, by bringing the Curie point nearer. No such permittivity has a check against measurements.", "A finer k-mesh moved a soft mode's force constant by up to 0.1 eV/Å² in rutile, anatase and SrTiO₃, which is about 3% of a permittivity of 100, and 30% of one of 1,000. Equivalent axes can differ by as much. Four cases were repeated whole on finer meshes, which moved their gaps by under 1%.", "In the first 63 repeats in Quantum ESPRESSO, with other potentials, PBEsol's 1/ε differed by a median 3%. Soft crystals differed more: KTaO₃'s permittivity was about 330 here and 2,500 there, and BaO's 109 and 75.", "A doped cell is one arrangement, and not an average over them. So the arrangement, and the cell's shape, can decide the sign of a change, and of a trend with the share.", "The learned potential slightly favours polar forms. Of the first 135 cells that were searched again from another seed, two ended lower, by 1 and 4 meV per formula unit. "], "static_permittivity_along_a_b_c": {"r²SCAN+rVV10": [26.6, 29.9, 27.5], "PBEsol": [27.7, 32.2, 28.5], "LDA": [25.9, 29.9, 26.5]}, "mean_static_permittivity": {"r²SCAN+rVV10": 28.0, "PBEsol": 29.5, "LDA": 27.4}, "principal_static_permittivities": {"r²SCAN+rVV10": [22.9, 24.8, 36.4], "PBEsol": [24.3, 26.7, 37.5], "LDA": [22.8, 24.9, 34.7]}, "optical_permittivity_along_a_b_c": {"PBEsol on the r²SCAN+rVV10 structure": [4.31, 4.27, 4.31], "PBEsol": [4.31, 4.27, 4.3], "LDA": [4.33, 4.28, 4.32]}, "along b (the most polarisable axis in PBEsol)": {"static_permittivity's_numerical_range": {"r²SCAN+rVV10": [28.9, 31.1], "PBEsol": [31.0, 33.6], "LDA": [28.9, 31.1]}, "permittivity_between_fields_of_±1_MV_per_cm": {"r²SCAN+rVV10": 29.9, "PBEsol": 32.2, "LDA": 29.9}, "polarisation_gained_in_each_field_uC_per_cm2": {"r²SCAN+rVV10": [2.56, 2.56], "PBEsol": [2.76, 2.77], "LDA": [2.55, 2.56]}, "energy_stored_in_each_field_J_per_cm3": {"r²SCAN+rVV10": [1.28, 1.27], "PBEsol": [1.38, 1.38], "LDA": [1.28, 1.28]}}, "soft_mode_along_a_b_c_per_cm": {"r²SCAN+rVV10": [209, 81, 81], "PBEsol": [201, 183, 179], "LDA": [232, 188, 183]}, "its_share_of_the_ions'_permittivity": {"r²SCAN+rVV10": [0.09, 0.1, 0.07], "PBEsol": [0.11, 0.12, 0.08], "LDA": [0.07, 0.1, 0.09]}, "the_cell's_lowest_and_highest_optical_vibration_per_cm": {"PBEsol": [63, 826]}, "gap_eV": {"r²SCAN+rVV10": 4.57, "PBEsol": 4.05, "LDA": 4.07, "HSE06": 5.65, "dielectric-dependent hybrid": 6.25}, "dielectric-dependent_hybrid's_share_of_exact_exchange": 0.233, "space_group": {"r²SCAN+rVV10": "P1, with a polar distortion", "PBEsol": "P1, with a polar distortion", "LDA": "P1, with a polar distortion"}, "a_b_c_A": {"r²SCAN+rVV10": [4.041, 4.057, 4.039], "PBEsol": [4.04, 4.055, 4.037], "LDA": [4.005, 4.018, 4.002]}, "angles_deg": {"r²SCAN+rVV10": [89.9, 90.0, 90.1], "PBEsol": [90.0, 90.1, 90.1], "LDA": [90.0, 90.1, 90.1]}, "volume_per_formula_unit_A3": {"r²SCAN+rVV10": 66.21, "PBEsol": 66.12, "LDA": 64.39}, "mean_polar_shift_of_Hf_along_a_b_c_A": {"r²SCAN+rVV10": [0.004, 0.027, 0.0], "PBEsol": [0.005, 0.029, 0.0], "LDA": [0.006, 0.029, 0.0]}, "polarisation_of_the_ions'_shifts_by_formal_charges_uC_per_cm2": {"r²SCAN+rVV10": 2.0, "PBEsol": 2.3, "LDA": 2.4}, "mean_angle_at_the_anions_that_join_octahedra_deg": {"r²SCAN+rVV10": 160.1, "PBEsol": 158.5, "LDA": 157.6}, "what_explains_them_in_r²SCAN+rVV10": {"by_element": {"Sr": {"mean_bond_A": 2.708, "shortest_bond_A": 2.481, "coordination": 8.8, "largest_shift_A": 0.15, "mean_PBEsol_born_charge_along_a_b_c_e": [2.53, 2.54, 2.52]}, "Hf": {"mean_bond_A": 2.068, "shortest_bond_A": 1.969, "coordination": 5.9, "largest_shift_A": 0.14, "mean_PBEsol_born_charge_along_a_b_c_e": [5.58, 5.49, 5.59]}, "Al": {"mean_bond_A": 1.941, "shortest_bond_A": 1.864, "coordination": 5.8, "largest_shift_A": 0.11, "mean_PBEsol_born_charge_along_a_b_c_e": [3.69, 3.19, 3.67]}, "O": {"largest_shift_A": 0.48, "mean_PBEsol_born_charge_along_a_b_c_e": [-2.68, -2.6, -2.68]}, "F": {"largest_shift_A": 0.23, "mean_PBEsol_born_charge_along_a_b_c_e": [-1.28, -2.19, -1.3]}}, "framework's_bonds": {"ideal": 48, "lost": 0, "new": 0}, "valence_edge": {"over_the_mean_potential_at_the_oxygen_cores_eV": 121.88, "elements'_shares": {"O": 0.96}}, "conduction_edge": {"over_the_mean_potential_at_the_oxygen_cores_eV": 126.45, "elements'_shares": {"Hf": 0.81, "Sr": 0.12, "O": 0.07}}}, "changes": {"from": "perovskite SrHfO₃, stress-free", "1000 over the mean static permittivity": {"r²SCAN+rVV10": -0.7, "PBEsol": 0.6, "LDA": 0.4, "methods_agree_on_the_sign": "no"}, "the permittivity between fields of ±1 MV/cm along the most polarisable axis": {"r²SCAN+rVV10": 1.8, "PBEsol": 0.8, "LDA": 0.7, "methods_agree_on_the_sign": "too close to tell"}, "the gap, in eV": {"r²SCAN+rVV10": -0.21, "PBEsol": -0.13, "LDA": -0.07, "HSE06": -0.21, "dielectric-dependent hybrid": -0.14, "methods_agree_on_the_sign": "yes"}}, "r²SCAN+rVV10_structure": {"cell_A": [[8.082, -0.008, 0.002], [-0.008, 8.114, 0.006], [0.002, 0.006, 8.078]], "fractional_positions": {"Sr": "0.0124 0.9913 0.9899; 0.0109 0.9927 0.4948; 0.9898 0.5040 0.0029; 0.0040 0.5105 0.5117; 0.4968 0.9917 0.9851; 0.5089 0.9949 0.4954; 0.4895 0.5099 0.0079; 0.4931 0.5142 0.5085", "Hf": "0.2496 0.2497 0.2502; 0.2517 0.2669 0.7516; 0.2499 0.7513 0.2496; 0.7493 0.2505 0.2498; 0.7494 0.2487 0.7501; 0.7503 0.7512 0.2493; 0.7508 0.7509 0.7503", "Al": "0.2517 0.7367 0.7514", "O": "0.2878 0.2223 0.9977; 0.9994 0.2086 0.2113; 0.2900 0.0001 0.2742; 0.2068 0.2634 0.5027; 0.0020 0.2628 0.7899; 0.2596 0.7723 0.9888; 0.0001 0.7962 0.2392; 0.2095 0.5003 0.2259; 0.2410 0.7340 0.5105; 0.0113 0.7364 0.7579; 0.2713 0.5083 0.7675; 0.7141 0.2968 0.9993; 0.4986 0.2947 0.2883; 0.7018 0.0001 0.2147; 0.7834 0.2037 0.5004; 0.4970 0.2202 0.7128; 0.7645 0.9991 0.7989; 0.7411 0.7042 0.9999; 0.4998 0.7058 0.2605; 0.7965 0.5012 0.2857; 0.7588 0.7940 0.4998; 0.4899 0.7696 0.7407; 0.7382 0.4995 0.7033", "F": "0.2294 0.9915 0.7319"}}, "run_times": ["a search with the learned potential PET-MAD (40 atoms): 206 s on 16 vCPUs (AMD EPYC).", "PBEsol relaxation in VASP, 4 runs (40 atoms): 250 to 672 s each on 32 vCPUs (AMD EPYC, Intel Xeon).", "PBEsol forces on displaced atoms in VASP, 13 runs (40 atoms): 1,110 to 2,259 s each on 32 vCPUs (AMD EPYC, Intel Xeon).", "r²SCAN+rVV10 relaxation in VASP (40 atoms): 1,196 s on 32 vCPUs (AMD EPYC).", "PBEsol permittivity and Born charges by perturbation theory in VASP, 2 runs (40 atoms): 1,185 to 1,650 s each on 32 vCPUs (AMD EPYC).", "r²SCAN+rVV10 forces on displaced atoms in VASP, 9 runs (40 atoms): 621 to 1,491 s each on 32 vCPUs (AMD EPYC, Intel Xeon).", "r²SCAN+rVV10 relaxation under constant forces in VASP, 2 runs (40 atoms): 926 to 1,387 s each on 32 vCPUs (AMD EPYC).", "r²SCAN+rVV10 levels on a fine mesh in VASP (40 atoms): 701 s on 32 vCPUs (AMD EPYC).", "PBEsol relaxation under constant forces in VASP, 2 runs (40 atoms): 321 to 399 s each on 32 vCPUs (AMD EPYC).", "PBEsol levels on a fine mesh in VASP, 2 runs (40 atoms): 519 to 617 s each on 32 vCPUs (AMD EPYC, Intel Xeon).", "LDA relaxation in VASP (40 atoms): 568 s on 32 vCPUs (AMD EPYC).", "LDA forces on displaced atoms in VASP, 5 runs (40 atoms): 278 to 1,943 s each on 32 vCPUs (AMD EPYC, Intel Xeon).", "LDA permittivity and Born charges by perturbation theory in VASP (40 atoms): 3,037 s on 32 vCPUs (Intel Xeon).", "LDA relaxation under constant forces in VASP, 2 runs (40 atoms): 238 to 280 s each on 32 vCPUs (AMD EPYC).", "LDA levels on a fine mesh in VASP (40 atoms): 570 s on 32 vCPUs (AMD EPYC).", "HSE06 single point in VASP (40 atoms): 1,139 s on 32 vCPUs (AMD EPYC).", "dielectric-dependent hybrid single point in VASP (40 atoms): 877 s on 32 vCPUs (Intel Xeon)."]}